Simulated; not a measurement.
{"material": "anatase TiO₂ with 1 Gd for Ti and 1 interstitial H in 8 formula units, in the lowest arrangement found, stress-free", "wanted": "its permittivity, soft modes and gap, as a capacitor's dielectric", "series": ["anatase TiO₂ with 1 M for Ti and 1 interstitial H in 8 formula units, in the lowest arrangement found, stress-free: M changes", "anatase TiO₂ with n times 1 Gd for Ti and 1 interstitial H, in the lowest arrangement found, stress-free: the share changes", "anatase TiO₂ with 1 Gd for Ti in 8 formula units, made neutral, in the lowest arrangement found, stress-free: what makes it neutral changes"], "method": "Plane-wave PAW DFT in VASP 6.6.1 (a patched build, r10), at 0 K and without spin, in a neutral periodic cell, Ti₇GdHO₁₆. It has a cutoff of 600 eV, mostly the GW potentials, a correction for Pulay stress, and 8 k-points, moved a quarter of a step off Γ. The 4f shell of Gd is held in the core. The learned potential PET-MAD relaxed all 6 distinct arrangements of the added and missing atoms. It then searched for distortions from 190 shaken starts, and PBEsol relaxed its lowest 2 minima and went on from the lowest. The arrangements had two searches, of which the second and longer favoured symmetric ones, and replaced the first only if PBEsol put it 3 meV per formula unit lower. Each functional relaxed the atoms and the lattice itself, and went on downhill wherever a vibration at Γ was unstable, alone or with a strain, whose stiffness was taken from the learned potential. So only distortions with this cell's period were tried. Force constants are by central differences: along all 72 directions in PBEsol, and along the soft and polar ones (19 in r²SCAN+rVV10 and 22 in the LDA) in the others, with PBEsol's between the rest. Optical permittivities and Born charges are by perturbation theory, which VASP doesn't have for meta-GGAs. So each permittivity that is labelled r²SCAN+rVV10 has that functional's structure and forces, but PBEsol's optical part and Born charges on that structure. For fields of 1 MV/cm, the atoms are relaxed at fixed strain under the field's forces on their zero-field Born charges, with the symmetry that the field leaves. Gaps are on a finer mesh through Γ. A hybrid's is for the r²SCAN+rVV10 structure, as PBEsol's gap there plus the hybrid's change from it on a coarse mesh. The dielectric-dependent hybrid is PBE0 with its share of exact exchange set to 1 over PBEsol's mean optical permittivity there.", "definitions": "Permittivities are relative and at fixed strain, for one domain with classical ions at 0 K, and have no part from moving walls, hopping defects or carriers. a, b and c are the conventional axes of the ideal anatase structure, as this cell deforms them. Where it shears them, values along a, b and c are along the three perpendicular directions that lie nearest to them. A mean is a third of the trace. A numerical range is for every force constant being 0.1 eV/Å² stiffer or softer, and a permittivity is given as over a value where a direction that carries a dipole is too flat to resolve. The permittivity between two fields is the change in electric displacement over the change in field, each applied to the relaxed cell. An axis's soft mode is the lowest transverse vibration that gives at least a tenth of the ions' permittivity along it, or else the one that gives most. Where several give about a tenth, a slight change in the forces can change which that is. A negative frequency is an imaginary one. A polar distortion is one that allows a polarisation which the ions on their ideal sites wouldn't, and may be only a dopant's off-centring. Shifts are from the nearest ideal sites, less the anions' mean shift. Their polarisation has no part from the electrons, and includes that of the atoms that move around a dopant or vacancy, which isn't ferroelectricity. Space groups hold within 0.012 Å, and coordinations are Hoppe's effective ones. A cell's framework is the bonds of the cations on Ti's sites, up to 1.3 times each one's mean length. The cell counts as its phase while it keeps most of the ideal framework's bonds, gains few others, and keeps roughly its shape, so it may be tilted, distorted, or rebuilt around a dopant.", "known_errors": ["Against measurements, where the first method is judged by marks that were set beforehand. In these checks alone, a cell with any polar distortion counts as having a 1/ε of 0, since none of the measured crystals is ferroelectric.", "1/ε of rutile, anatase, SnO₂ and GeO₂ at room temperature, in r²SCAN+rVV10, PBEsol and the LDA: 7 values are off by a mean 27%, 31% and 21%, or with signs −23%, −31% and −19% (mark 20%). That misses.", "1/ε of rutile, titanates and BaZrO₃ under 50 K, in r²SCAN+rVV10, PBEsol and the LDA: 6 values are off by a mean 32%, 49% and 31%, or with signs −27%, −49% and −2.7% (mark 20%). That misses.", "1/ε between undoped oxides or their axes, in r²SCAN+rVV10, PBEsol and the LDA: 20 changes are off by 23%, 24% and 26% of their mean size (mark 50%); the sign is right in 20, 20 and 20 of 20 (mark 80%). That passes. Scored again afterwards, with each polar cell's own permittivity: 20 changes are off by 24%, 26% and 26% of their mean size; the sign is right in 20, 19 and 20 of 20.", "1/ε with doping or alloying, in rutile, perovskites and MgO, where Al in rutile has only a sign, in r²SCAN+rVV10, PBEsol and the LDA: 7 changes are off by 132%, 122% and 136% of their mean size (mark 50%); the sign is right in 8, 5 and 7 of 10 (mark 80%). That misses. Scored again afterwards, with each polar cell's own permittivity: 7 changes are off by 62%, 72% and 63% of their mean size; the sign is right in 8, 6 and 7 of 10.", "SrTiO₃'s permittivity between ±1 MV/cm at room temperature, from a fit that is probably extrapolated, and which of two directions in rutile a field lowers more, in r²SCAN+rVV10, PBEsol and the LDA: 1 value is off by 39%, 54% and 17%, or with signs 39%, 54% and 17% (mark 30%); the sign is right in 1, 1 and 1 of 1 (mark 100%). That misses.", "Undoped oxides' soft modes at room temperature, in r²SCAN+rVV10, PBEsol and the LDA: 11 values are off by a mean 17%, 27% and 15%, or with signs −14%, −27% and −9% (mark 15%). That misses.", "Undoped oxides' lattice constants at room temperature, in r²SCAN+rVV10, PBEsol and the LDA: 12 values are off by a mean 0.2%, 0.3% and 1.2%, or with signs −0.2%, −0.3% and −1.2% (mark 0.5%). That passes.", "Undoped oxides' optical permittivity, which for the first method is PBEsol's on its structure, in r²SCAN+rVV10, PBEsol and the LDA: 7 values are off by a mean 15%, 16% and 15%, or with signs 15%, 16% and 15% (mark 10%). That misses.", "Undoped oxides' gaps, mostly optical ones, in HSE06, the dielectric-dependent hybrid, r²SCAN+rVV10, PBEsol and the LDA: 18 values are off by a mean 8%, 6%, 29%, 42% and 40%, or with signs −2.6%, 3.0%, −29%, −42% and −40% (mark 10%); 11 changes are off by 38%, 20%, 38%, 48% and 43% of their mean size (mark 50%); the sign is right in 10, 11, 10, 9 and 10 of 11 (mark 80%). That passes.", "A ferroelectric cell's permittivity is that of one frozen domain. So a dopant or strain that makes it more polar can lower it here, and yet raise it at room temperature, by bringing the Curie point nearer. No such permittivity has a check against measurements.", "A finer k-mesh moved a soft mode's force constant by up to 0.1 eV/Å² in rutile, anatase and SrTiO₃, which is about 3% of a permittivity of 100, and 30% of one of 1,000. Equivalent axes can differ by as much. Four cases were repeated whole on finer meshes, which moved their gaps by under 1%.", "In the first 63 repeats in Quantum ESPRESSO, with other potentials, PBEsol's 1/ε differed by a median 3%. Soft crystals differed more: KTaO₃'s permittivity was about 330 here and 2,500 there, and BaO's 109 and 75.", "A doped cell is one arrangement, and not an average over them. So the arrangement, and the cell's shape, can decide the sign of a change, and of a trend with the share.", "The learned potential slightly favours polar forms. Of the first 135 cells that were searched again from another seed, two ended lower, by 1 and 4 meV per formula unit. "], "doubts": ["Some of these results are doubtful; see the notes after them."], "static_permittivity_along_a_b_c": {"r²SCAN+rVV10": [36.6, 61.5, 24.4], "PBEsol": [40.2, 76.8, 25.6], "LDA": [32.1, 39.9, 23.5]}, "mean_static_permittivity": {"r²SCAN+rVV10": 40.9, "PBEsol": 47.5, "LDA": 31.8}, "principal_static_permittivities": {"r²SCAN+rVV10": [24.0, 36.8, 61.7], "PBEsol": [25.3, 40.4, 77.0], "LDA": [23.0, 32.4, 40.0]}, "optical_permittivity_along_a_b_c": {"PBEsol on the r²SCAN+rVV10 structure": [5.9, 6.23, 5.65], "PBEsol": [5.9, 6.23, 5.65], "LDA": [5.94, 6.32, 5.69]}, "along b (the most polarisable axis in PBEsol)": {"static_permittivity's_numerical_range": {"r²SCAN+rVV10": [59.2, 64.3], "PBEsol": [72.4, 82.3], "LDA": [39.3, 40.5]}, "permittivity_between_fields_of_±1_MV_per_cm": {"r²SCAN+rVV10": 56.6, "PBEsol": 63.6, "LDA": 39.6}, "polarisation_gained_in_each_field_uC_per_cm2": {"r²SCAN+rVV10": [4.97, 4.88], "PBEsol": [5.71, 5.37], "LDA": [3.44, 3.39]}, "energy_stored_in_each_field_J_per_cm3": {"r²SCAN+rVV10": [2.37, 2.32], "PBEsol": [2.63, 2.45], "LDA": [1.71, 1.68]}}, "soft_mode_along_a_b_c_per_cm": {"r²SCAN+rVV10": [274, 92, 311], "PBEsol": [257, 79, 301], "LDA": [268, 129, 353]}, "its_share_of_the_ions'_permittivity": {"r²SCAN+rVV10": [0.23, 0.44, 0.1], "PBEsol": [0.13, 0.49, 0.11], "LDA": [0.34, 0.2, 0.19]}, "the_cell's_lowest_and_highest_optical_vibration_per_cm": {"PBEsol": [59, 3355]}, "gap_eV": {"r²SCAN+rVV10": 2.72, "PBEsol": 2.29, "LDA": 2.36, "HSE06": 3.89, "dielectric-dependent hybrid": 3.87}, "dielectric-dependent_hybrid's_share_of_exact_exchange": 0.169, "space_group": {"r²SCAN+rVV10": "P1, with a polar distortion", "PBEsol": "P1, with a polar distortion", "LDA": "P1, with a polar distortion"}, "a_b_c_A": {"r²SCAN+rVV10": [3.76, 3.781, 10.196], "PBEsol": [3.758, 3.781, 10.183], "LDA": [3.717, 3.729, 10.143]}, "angles_deg": {"r²SCAN+rVV10": [90.2, 91.3, 90.1], "PBEsol": [90.3, 91.1, 90.1], "LDA": [90.2, 91.5, 90.1]}, "volume_per_formula_unit_A3": {"r²SCAN+rVV10": 36.22, "PBEsol": 36.17, "LDA": 35.13}, "mean_polar_shift_of_Ti_along_a_b_c_A": {"r²SCAN+rVV10": [-0.021, -0.04, 0.045], "PBEsol": [-0.02, -0.04, 0.044], "LDA": [-0.024, -0.035, 0.049]}, "polarisation_of_the_ions'_shifts_by_formal_charges_uC_per_cm2": {"r²SCAN+rVV10": 6.0, "PBEsol": 5.9, "LDA": 6.3}, "what_explains_them_in_r²SCAN+rVV10": {"by_element": {"Ti": {"mean_bond_A": 1.94, "shortest_bond_A": 1.837, "coordination": 5.7, "largest_shift_A": 0.3, "mean_PBEsol_born_charge_along_a_b_c_e": [5.94, 6.23, 5.42]}, "Gd": {"mean_bond_A": 2.246, "shortest_bond_A": 2.154, "coordination": 5.8, "largest_shift_A": 0.09, "mean_PBEsol_born_charge_along_a_b_c_e": [3.72, 4.22, 4.3]}, "O": {"largest_shift_A": 0.84, "mean_PBEsol_born_charge_along_a_b_c_e": [-2.85, -3.04, -2.66]}, "H": {"mean_bond_A": 0.974, "shortest_bond_A": 0.974, "coordination": 1.0, "largest_shift_A": 0.74, "mean_PBEsol_born_charge_along_a_b_c_e": [0.32, 0.86, 0.38]}}, "framework's_bonds": {"ideal": 48, "lost": 1, "new": 0}, "valence_edge": {"over_the_mean_potential_at_the_oxygen_cores_eV": 122.32, "elements'_shares": {"O": 0.96}}, "conduction_edge": {"over_the_mean_potential_at_the_oxygen_cores_eV": 125.04, "elements'_shares": {"Ti": 0.97}}}, "changes": {"from": "anatase TiO₂, stress-free", "1000 over the mean static permittivity": {"r²SCAN+rVV10": 3.5, "PBEsol": 1.7, "LDA": 9.0, "methods_agree_on_the_sign": "yes"}, "the permittivity between fields of ±1 MV/cm along the most polarisable axis": {"r²SCAN+rVV10": -0.7, "PBEsol": 1.0, "LDA": -13.5, "methods_agree_on_the_sign": "too close to tell"}, "the gap, in eV": {"r²SCAN+rVV10": 0.17, "PBEsol": 0.15, "LDA": 0.25, "HSE06": 0.2, "dielectric-dependent hybrid": 0.37, "methods_agree_on_the_sign": "yes"}}, "r²SCAN+rVV10_structure": {"cell_A": [[3.757, 3.778, -0.051], [3.761, -3.783, -0.038], [0.115, 0.013, -10.195]], "fractional_positions": {"Ti": "0.9931 0.5021 0.4989; 0.4923 0.9923 0.4985; 0.2387 0.2621 0.2667; 0.2320 0.7459 0.7351; 0.7349 0.2427 0.7327; 0.7443 0.7676 0.2608; 0.5030 0.5136 0.9709", "Gd": "0.0043 0.0179 0.9989", "O": "0.0438 0.5388 0.2980; 0.9761 0.4998 0.6886; 0.9701 0.9814 0.7692; 0.4665 0.9602 0.2983; 0.2940 0.3077 0.0697; 0.2249 0.2302 0.4563; 0.4871 0.9891 0.6888; 0.9671 0.0438 0.2235; 0.2594 0.7278 0.5397; 0.2976 0.7810 0.9220; 0.4534 0.4639 0.7788; 0.7281 0.2592 0.5344; 0.7139 0.7279 0.0721; 0.7625 0.7671 0.4561; 0.7704 0.3096 0.9205; 0.5722 0.4328 0.2711", "H": "0.7002 0.3055 0.2583"}}, "notes_on_the_results": {"doubts": ["In r²SCAN+rVV10, PBEsol and the LDA the cell is polar, so its permittivity may be a frozen ferroelectric's, and far from that at room temperature."]}, "run_times": ["a search with the learned potential PET-MAD (25 atoms): 212 s on 16 vCPUs (AMD EPYC).", "a search with the learned potential PET-MAD (25 atoms): 212 s on 32 vCPUs (AMD EPYC).", "PBEsol relaxation in VASP, 3 runs (25 atoms): 264 to 395 s each on 16 vCPUs (AMD EPYC).", "PBEsol forces on displaced atoms in VASP, 6 runs (25 atoms): 1,076 to 1,753 s each on 16 vCPUs (AMD EPYC).", "r²SCAN+rVV10 relaxation in VASP (25 atoms): 1,269 s on 16 vCPUs (AMD EPYC).", "PBEsol permittivity and Born charges by perturbation theory in VASP, 2 runs (25 atoms): 543 to 661 s each on 16 vCPUs (AMD EPYC, Intel Xeon).", "r²SCAN+rVV10 forces on displaced atoms in VASP, 7 runs (25 atoms): 672 to 1,254 s each on 16 vCPUs (AMD EPYC, Intel Xeon).", "r²SCAN+rVV10 relaxation under constant forces in VASP, 2 runs (25 atoms): 732 to 835 s each on 16 vCPUs (AMD EPYC, Intel Xeon).", "r²SCAN+rVV10 levels on a fine mesh in VASP (25 atoms): 448 s on 16 vCPUs (Intel Xeon).", "PBEsol relaxation under constant forces in VASP, 2 runs (25 atoms): 193 to 219 s each on 16 vCPUs (AMD EPYC, Intel Xeon).", "PBEsol levels on a fine mesh in VASP, 2 runs (25 atoms): 289 to 306 s each on 16 vCPUs (AMD EPYC).", "LDA relaxation in VASP (25 atoms): 469 s on 16 vCPUs (AMD EPYC).", "LDA forces on displaced atoms in VASP, 6 runs (25 atoms): 80 to 647 s each on 16 vCPUs (AMD EPYC, Intel Xeon).", "LDA permittivity and Born charges by perturbation theory in VASP (25 atoms): 725 s on 16 vCPUs (AMD EPYC).", "LDA relaxation under constant forces in VASP, 2 runs (25 atoms): 144 to 173 s each on 16 vCPUs (AMD EPYC).", "LDA levels on a fine mesh in VASP (25 atoms): 296 s on 16 vCPUs (AMD EPYC).", "HSE06 single point in VASP (25 atoms): 794 s on 32 vCPUs (AMD EPYC).", "dielectric-dependent hybrid single point in VASP (25 atoms): 629 s on 32 vCPUs (AMD EPYC)."]}